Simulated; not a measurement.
{"formula": "Zr3Au", "space_group": "Pm-3n", "property": "phonon-limited electrical resistivity", "method": {"name": "Harmonic phonons and their coupling to the electrons by linear response in PBEsol, with spin–orbit coupling, and then the Boltzmann equation, whose result our own script scales to the converged plasma energy", "program": "dft", "known_error": "In our tests on 16 heavy metals it gave 0.6 to 1.3 times the measured resistivities, and typically 0.85 times."}, "notes": ["The mesh of phonons stands for a supercell 16 Å wide. The electrons' smearing of 0.4 eV, with which the phonons were calculated, can hide a weak charge-density wave. For the sums over the Fermi surface, the phonons and their coupling were interpolated onto a much denser mesh.", "The wire is a square one along an edge of the cubic cell, whose walls scatter every electron diffusely. Wires in other directions may differ: in our two tests on cubic metals, they gave up to 7% more in NiAl, and about twice as much in ReO₃.", "In our tests on 19 superconductors, which were without spin–orbit coupling, λ in PBEsol missed the value inferred from experiment by a factor of 1.4 on average.", "It's in PBEsol since the DFT code's linear response in r²SCAN doesn't take spin–orbit coupling."], "caution": "Some of these results are doubtful; see the notes after them.", "structure": {"cell": {"a": 5.508}, "sites": [["Zr", "6c", 0.25, 0, 0.5], ["Au", "2a", 0, 0, 0]], "relaxed_in": "r²SCAN", "starting_structure": "a measured one from the Crystallography Open Database"}, "values": {"resistivity_300K_microohm_cm": 49, "resistivity_rise_300K_percent_per_K": 0.35, "resistivity_77K_microohm_cm": 8.4, "resistivity_of_8nm_wire_along_best_of_three_axes_300K_microohm_cm": 60, "current_weighted_mean_free_path_300K_nm": 3.1, "drude_lifetime_300K_fs": 7.0, "electronic_thermal_conductivity_by_wiedemann_franz_300K_W_per_m_K": 15, "plasma_energy_eV": 3.8, "root_mean_square_fermi_speed_1e6_m_per_s": 0.32, "states_of_both_spins_at_fermi_level_per_eV_per_atom": 1.09, "electron_phonon_coupling_lambda": 0.64, "transport_electron_phonon_coupling": 0.65, "phonon_energy_below_which_half_of_the_transport_coupling_lies_meV": 14, "phonon_energy_below_which_half_of_the_resistivity_at_77K_lies_meV": 14}, "ground_state": {"method": "r²SCAN", "program": "dft", "energy_above_hull_meV_per_atom": 0, "magnetic_order": "none"}, "notes_on_the_results": {"notes": ["The values aren't for the structure given, but for the one to which it relaxes again in PBEsol without spin–orbit coupling, where its volume is 3.2% smaller.", "The density of states is averaged over much less than 0.1 eV, and a mean over that range differs from it.", "In μΩ cm, the resistivity is 1207 times the transport coupling, λ_tr, over the square of the plasma energy in eV, times 0.97 for how fully 300 K excites the phonons, and times 0.92 for the rest: the current favours the states that scatter least, and the bands change within kT of the Fermi level. The rise with temperature and the value at 77 K are by Ziman's formula, which at 77 K lay 10 to 80% above the full Boltzmann equation in our tests.", "The mean free path isn't scaled to the converged plasma energy, and its convergence with the mesh for the Fermi surface wasn't checked. With an eighth of the points on the mesh for the Fermi surface, the resistivity comes out 2% lower, and the wire's differs by 2%. The full mesh's density of states is within 3% of the converged one. There were 2 runs, in which the phonons' mesh, the k-points and the Fermi surface's mesh stood for supercells of the following widths. At 16, 33 and 87 Å, the Fermi surface wasn't well resolved, and λ was 0.67. The run at 16, 33 and 120 Å gave this result. The phonons' own mesh wasn't refined. The phonons were calculated directly at none of the wavevectors that would double the primitive cell, so an instability there could be missed."]}, "run_times": {"this_property": ["PBEsol single point, 2 runs (8 atoms): 5 s (54 k-points) and 7 s (9×9×9 k-mesh) on 4 vCPUs (AMD EPYC).", "PBEsol relaxation (8 atoms, 256 k-points, 5 steps): 12 s on 4 vCPUs (AMD EPYC).", "PBEsol+SOC DFPT electron–phonon coupling with its ground state, Boltzmann resistivity and Eliashberg equations, 2 runs (8 atoms, 6×6×6 k-mesh, 3×3×3 q-mesh): 5.2 h (16×16×16 fine k- and q-mesh) and 5.7 h (22×22×22 fine k- and q-mesh) on 60 vCPUs (Intel Xeon).", "Together these used 655 vCPU-hours."]}}